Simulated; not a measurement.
{"formula": "Bi2Se2S", "space_group": "R3m", "property": "point defect", "of": {"defect": "interstitial H"}, "method": {"name": "DD-RSH-CAM supercell at one k-point, with the atoms held where r²SCAN+rVV10 left them after a search in PBEsol, and corrected for its size", "program": "VASP 6.6.1, with our DFT code for the band gap and the permittivities, and pydefect 0.10.1 for the correction", "known_error": "Hydrogen's levels were 0.13 eV from measured ones on average in eight semiconductors."}, "notes": ["Charges from +1 to −1 were calculated, in a supercell of 50 atoms whose images lie 10.9 Å apart. There, at one mean-value k-point, away from Γ, VASP relaxed twelve defect structures with PBEsol, and then, with r²SCAN+rVV10, the best at each charge that the defect held. A relaxation stops, often at its first step in the second functional, once it is predicted to gain under 4 meV more in the first or 8 meV in the second, and that gain is counted. One that runs out of steps may have up to 50 meV left. The size correction (after Kumagai and Oba) uses a static permittivity of 13 to 83 by axis.", "Only its likeliest places were calculated, so a lower one may have been missed. Only the nearest neighbours are listed, so longer bonds may be left out.", "A shallow level's depth isn't the hybrid's own, since the model takes its mass and permittivity from the study in r²SCAN.", "The remaining notes are on the crystal's structure and ground state.", "The ground state's two gaps alone don't show whether spin–orbit coupling has inverted the bands.", "Without spin–orbit coupling, the gap in r²SCAN+rVV10 of a compound of Pb, Bi or Po can be far wider than the real one, as it is in PbTe and Bi₂Te₃.", "With spin–orbit coupling a gap in r²SCAN+rVV10 is usually too narrow, unless the bands are inverted, so it needn't be nearer the real one than the gap without."], "values": {"host_band_gap_eV": 1.03, "stable_charges": [1, 0], "transition_levels": [{"charges": "+1/0", "above_valence_band_eV": 1.03, "below_conduction_band_eV": 0.0, "kind": "shallow donor"}]}, "structure": {"cell": {"a": 4.104, "c": 28.899}, "sites": [["Bi", "3a", 0, 0, 0], ["Bi", "3a", 0, 0, 0.1981], ["Se", "3a", 0, 0, 0.3876], ["Se", "3a", 0, 0, 0.5985], ["S", "3a", 0, 0, 0.8168]], "relaxed_in": "r²SCAN+rVV10", "starting_structure": "a calculated one from the Open Quantum Materials Database"}, "ground_state": {"method": "r²SCAN+rVV10", "program": "our DFT code", "energy_above_hull_meV_per_atom": 23, "magnetic_order": "none"}, "notes_on_the_results": {"notes": ["VASP then ran DD-RSH-CAM on three of the defect's structures and on the perfect cell, with the atoms held. Those are the states that were stable in r²SCAN or might become so, and the hybrid hasn't tested any other charge. The valence-band top is the perfect cell's highest level, moved by r²SCAN's step from its k-point to the true top, and the gap of 1.0 eV is DD-RSH-CAM's by our DFT code. These values leave out spin–orbit coupling, which narrows the ground state's gap by 0.65 eV. DD-RSH-CAM's share of exact exchange falls from 100% at short range to 7% at long range, which is the inverse of the crystal's electronic permittivity, and is half way between at 0.4 Å.", "As the Fermi level rises through the gap, the defect's charge goes from +1 to 0. (+1/0) is shallow: no deeper state of its electron was found, and a hydrogen-like model with a calculated band mass of 0.21 free-electron masses binds it by under 0.01 eV. No negative state was found to be stable in the gap (though the crossing (+1/−1) lies only 0.30 eV inside the conduction band).", "Counting from the valence-band top, the study from r²SCAN+rVV10's energies, in HSE06's gap of 1.1 eV, has (+1/0) shallow, under 0.01 eV from the conduction-band bottom by a hydrogen-like model.", "At a charge of +1, it has 1 S at 1.38 Å.", "In DD-RSH-CAM some of the charge is in a band at a charge of 0, so that state is left out.", "These further numbers aren't settled. A state at a charge of 0 isn't counted, since some of the charge is in a band. If it is counted, then by DD-RSH-CAM's own states, at +1, 0 and −1, (+1/0) lies 0.37 eV inside the conduction band. The energy of so spread an electron depends on the cell. At its one k-point, the perfect crystal's lowest empty level lies 0.56 eV above the conduction-band bottom, and the electron gains up to 0.12 eV by exchange with itself.", "The remaining notes are on the crystal's structure and ground state.", "The crystal lies 23 meV per atom above another structure of this formula, one built by analogy with a form of Bi₂Te₂S, in space group R-3m."]}, "run_times": {"this_property": ["Our DFT code, r²SCAN DFPT permittivity and Born charges with their ground state (5 atoms, 200 k-points, 675-point k-mesh for the density and further k-points of its own for the field's response): 57 s on 16 vCPUs (AMD EPYC).", "Our DFT code, RPA@r²SCAN dielectric matrix at one q-point with its ground state (5 atoms, 4 k-points, 1,261 empty bands, 150 eV screening cutoff): 10 s on 16 vCPUs (AMD EPYC).", "Our DFT code, DD-RSH-CAM single point (5 atoms, 121 k-points): 48 s on 16 vCPUs (AMD EPYC).", "Our DFT code, DD-RSH-CAM's screened stand-in single point with band energies (5 atoms, 121 k-points, bands at 5 k-points): 93 s on 16 vCPUs (AMD EPYC).", "Our DFT code, r²SCAN single point, 2 runs (5 atoms): 7 s (100 k-points) and 9 s (338 k-points) on 4 vCPUs (AMD EPYC).", "Our DFT code, r²SCAN single point with band energies, 2 runs (5 atoms, 200 k-points): 10 s (bands at 7 k-points) and 19 s (bands at 104 k-points) on 4 vCPUs (AMD EPYC).", "Our DFT code, HSE06 single point with band energies (5 atoms, 121 k-points, bands at 5 k-points): 90 s on 16 vCPUs (AMD EPYC).", "Our DFT code, r²SCAN single point with band energies (5 atoms, 144 k-points, bands at 4 k-points): 7 s on 4 vCPUs (AMD EPYC).", "Our DFT code, r²SCAN DFPT Γ-point phonons, permittivity and Born charges with their ground state (5 atoms, 200 k-points, 675-point k-mesh for the density and further k-points of its own for the field's response): 69 s on 16 vCPUs (AMD EPYC).", "pydefect, finite-size charge corrections, 14 runs: 2 to 3 s each on 4 vCPUs, summing to 30 s.", "Its runs, timed or not, include those on the perfect crystal, and the semilocal search for the defect's structures."]}}